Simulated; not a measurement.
{"formula": "BaCoOS", "space_group": "Cmcm", "property": "vacancy", "of": {"defect": "Ba vacancy", "charge": 0}, "method": {"name": "r²SCAN supercell, relaxed in a fixed cell", "program": "dft", "known_error": "In 25 pure metals the vacancy's energy was 0.3 eV from the measured one on average and up to 1.1 eV off, and five vacancies other than O's in compounds with a gap were 0.2 to 1.1 eV too low; no alloy or metallic compound was checked, and of magnetic compounds only two oxides, whose O vacancies were 0.3 and 0.9 eV too high."}, "notes": ["It is in an antiferromagnetic supercell of 64 atoms that repeats every 10.6 Å.", "In the compound the chemical potential of Ba is at most its element's, and wherever it is lower, the vacancy costs less by as much.", "Only the neutral defect was calculated, though in a crystal with a gap a charged one may cost less.", "The remaining notes are on the crystal's structure and ground state.", "r²SCAN can choose the wrong magnetic order, or give one to a crystal that really has none.", "r²SCAN puts the magnetic metals Cr, Fe and Co too low in energy beside many of their compounds, so this crystal's energy above the hull may be too high."], "caution": "Some of these results are doubtful; see the notes after them.", "values": {"formation_energy_with_its_atom_put_in_its_element_eV": 5.41, "the_same_with_no_atom_moved_eV": 6.35, "element_as": "bcc Ba (space group Im-3m)", "change_of_net_moment_muB": 0.0}, "structure": {"cell": {"a": 3.961, "b": 12.708, "c": 6.089}, "sites": [["Ba", "4c", 0, 0.386, 0.25], ["Co", "4c", 0, 0.0939, 0.25], ["O", "4a", 0, 0, 0], ["S", "4c", 0, 0.6874, 0.25]], "relaxed_in": "r²SCAN", "starting_structure": "a calculated one from the Materials Project"}, "ground_state": {"method": "r²SCAN", "program": "dft", "energy_above_hull_meV_per_atom": 15, "magnetic_order": "antiferromagnetic"}, "notes_on_the_results": {"notes": ["Relaxing moves the nearest atoms: 4 O by 0.19 Å outwards; 4 S by between 0.07 Å inwards and 0.07 Å outwards; 2 Co by 0.18 Å inwards.", "The crystal's gap in r²SCAN is 1.30 eV, and the vacancy leaves 2.0 empty states in it, about 0.9 eV above the valence band, and 2.0 empty states about 0.2 eV above the valence band. Further empty levels lie down to about 0.3 eV under the conduction band.", "Many real oxides, nitrides and halides trap a hole on one or two anions beside a cation's vacancy, and a functional without exact exchange tends to spread it. So such a vacancy's empty levels may lie much deeper in the gap, and nothing here shows that it is a shallow acceptor.", "A learned potential (PET-OMat) gave DFT its first guess, and found no other low minimum by pushing the atoms around this vacancy. Four further starting structures for DFT had a new bond between two of the vacancy's anions. Those gave no clearly lower form.", "The remaining notes are on the crystal's structure and ground state.", "Without a U, the gap in r²SCAN of a compound with moments on an open d shell can be several times too narrow."]}, "run_times": {"this_property": ["The learned potential PET-OMat, relaxations of a supercell with a vacancy (63 atoms, 1 defect position): 34 s on 16 vCPUs (AMD EPYC).", "r²SCAN relaxation in a fixed cell, 6 runs (9 k-points, spin-polarised): from 64 s (64 atoms, 4 steps) to 3.8 min (63 atoms, 19 steps) on 16 vCPUs (AMD EPYC), summing to 16 min.", "r²SCAN single point, 8 runs (spin-polarised): from 9 s (16 atoms, 64 k-points) to 70 s (63 atoms, 16 k-points) on 16 vCPUs, summing to 6.4 min.", "r²SCAN single point (16 atoms, 36 k-points, spin-polarised): 20 s on 4 vCPUs (AMD EPYC).", "Together these used 6.1 vCPU-hours.", "Its runs, timed or not, include those on the perfect crystal, but not any shared ones behind its element's energy."]}}